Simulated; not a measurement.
{"formula": "LiY2AlO", "space_group": "P4/mmm", "property": "electric field gradients and quadrupole couplings", "method": {"name": "r²SCAN", "program": "dft", "known_error": "In our tests on 74 crystals, 83 quadrupole couplings of various elements lay typically 10% from the measured ones, and within 25% four times in five, though small ones can be far off."}, "notes": ["The gradients are for atoms at rest. Vzz is the tensor's principal value of largest size. A coupling is the size of eQVzz/h, for the isotope's tabulated quadrupole moment Q (Stone, IAEA, INDC(NDS)-0833, 2021)."], "caution": "Some of these results are doubtful; see the notes after them.", "values": {"sites": {"Li": {"Vzz_1e21_V_per_m2": -0.16, "asymmetry": 0.0, "isotope": "7Li", "quadrupole_coupling_size_MHz": 0.158, "highest_NQR_line_MHz": 0.079}, "Y": {"Vzz_1e21_V_per_m2": -2.27, "asymmetry": 0.03}, "Al": {"Vzz_1e21_V_per_m2": 0.66, "asymmetry": 0.0, "Vzz_axis": "along c", "isotope": "27Al", "quadrupole_coupling_size_MHz": 2.35, "highest_NQR_line_MHz": 0.704}, "O": {"Vzz_1e21_V_per_m2": 0.11, "asymmetry": 0.0, "isotope": "17O", "quadrupole_coupling_size_MHz": 0.07, "highest_NQR_line_MHz": 0.021}}}, "structure": {"cell": {"a": 4.764, "c": 4.095}, "sites": [["Li", "1a", 0, 0, 0], ["Y", "2e", 0, 0.5, 0.5], ["Al", "1c", 0.5, 0.5, 0], ["O", "1b", 0, 0, 0.5]], "relaxed_in": "r²SCAN", "starting_structure": "a calculated one from the Open Quantum Materials Database"}, "ground_state": {"method": "r²SCAN", "program": "dft", "energy_above_hull_meV_per_atom": 0, "magnetic_order": "none"}, "notes_on_the_results": {"notes": ["By Löwdin's projections, Al's p orbital along the axis of Vzz holds 0.84 electrons, and the two across it 0.99 each on average. These counts move charge from anions to cations, so they compare only between sites with like neighbours, and to about 0.03 electron. In our tests an imbalance of under 0.2 electron followed the gradient poorly.", "At Li, Y and O, a coarser mesh of k-points may change the gradient by up to a quarter, or by 0.04 × 10²¹ V/m² where it is small."]}, "run_times": {"this_property": ["r²SCAN single point with electric field gradients, 2 runs (5 atoms): 12 s (1,960 k-points) and 20 s (4,032 k-points) on 4 vCPUs (Intel Xeon).", "r²SCAN single point (5 atoms, 972 k-points): 8 s on 4 vCPUs (Intel Xeon).", "Together these used 2.7 vCPU-minutes."]}}